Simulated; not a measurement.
{"formula": "RbGdMnS3", "space_group": "Cmcm", "property": "electric field gradients and quadrupole couplings", "method": {"name": "r²SCAN+rVV10", "program": "dft", "known_error": "In our tests on 74 crystals, none a known magnet or with a U, 83 quadrupole couplings lay typically 10% from the measured ones, but small ones can be far off, and in four salts with nearly degenerate d orbitals Fe's Mössbauer splittings were mostly 1.6 to 3 times too large."}, "notes": ["The gradients are for atoms at rest. Vzz is the tensor's principal value of largest size. A coupling is the size of eQVzz/h, for the isotope's tabulated quadrupole moment Q (Stone, IAEA, INDC(NDS)-0833, 2021). A site's number counts its element's sites in the structure's order.", "Spin–orbit coupling is left out, which can move the gradients at and beside Gd. In our tests it moved some heavy elements' by next to nothing, and Bi's in Bi₂Se₃ by over half.", "The gradient at Gd is less sure than the known error says: in our tests on three metals, Gd's was 0.4 to 1.6 times the measured one.", "The gradients are those of the magnetic state, whose order, uneven filling of the orbitals or slight distortion can give a site a gradient or an asymmetry that the structure's symmetry forbids. Where it makes a site's atoms differ, the largest is given. An NQR line leaves out the hyperfine field of that order, which would split it.", "The remaining notes are on the crystal's structure and ground state.", "Without a U, the gap in r²SCAN+rVV10 of a compound with moments on an open d shell can be several times too narrow.", "r²SCAN+rVV10 can choose the wrong magnetic order, or give one to a crystal that really has none."], "structure": {"cell": {"a": 4.051, "b": 14.451, "c": 10.717}, "sites": [["Rb", "4c", 0, 0.2607, 0.25], ["Gd", "4a", 0, 0, 0], ["Mn", "4c", 0, 0.5392, 0.25], ["S", "4c", 0, 0.9458, 0.25], ["S", "8f", 0, 0.3774, 0.5621]], "relaxed_in": "r²SCAN+rVV10", "starting_structure": "a calculated one from the Open Quantum Materials Database"}, "values": {"sites": {"Rb": {"Vzz_1e21_V_per_m2": 1.78, "asymmetry": 0.37, "isotope": "87Rb", "quadrupole_coupling_size_MHz": 5.73, "highest_NQR_line_MHz": 2.93}, "Gd": {"Vzz_1e21_V_per_m2": 8.77, "asymmetry": 0.5, "isotope": "155Gd", "quadrupole_coupling_size_MHz": 269, "highest_NQR_line_MHz": 140}, "Mn": {"Vzz_1e21_V_per_m2": -3.92, "asymmetry": 0.3, "Vzz_axis": "along c", "isotope": "55Mn", "quadrupole_coupling_size_MHz": 31.3, "highest_NQR_line_MHz": 9.24}, "S1": {"Vzz_1e21_V_per_m2": 2.82, "asymmetry": 0.15, "isotope": "33S", "quadrupole_coupling_size_MHz": 4.74, "highest_NQR_line_MHz": 2.38}, "S2": {"Vzz_1e21_V_per_m2": 3.04, "asymmetry": 0.03, "isotope": "33S", "quadrupole_coupling_size_MHz": 5.1, "highest_NQR_line_MHz": 2.55}}}, "ground_state": {"method": "r²SCAN+rVV10", "program": "dft", "energy_above_hull_meV_per_atom": 12, "magnetic_order": "antiferromagnetic"}, "notes_on_the_results": {"notes": ["By Löwdin's projections, Mn's d orbitals hold 5.41 electrons, and dxy + dx²−y² − (dxz + dyz)/2 − dz² is −0.03, with z along the axis of Vzz. These counts move charge from anions to cations, so they compare only between sites with like neighbours, and to about 0.03 electron. A positive imbalance makes Vzz more positive, but uneven p orbitals, which aren't counted, often outweigh it."]}, "run_times": {"this_property": ["r²SCAN+rVV10 single point with electric field gradients (24 atoms, 72 k-points, spin-polarised): 99 s on 16 vCPUs (Intel Xeon).", "r²SCAN+rVV10 single point (24 atoms, 72 k-points, spin-polarised): 94 s on 16 vCPUs (Intel Xeon).", "Together these used 51 vCPU-minutes."]}}